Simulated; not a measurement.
{"formula": "Bi14PdBr16", "space_group": "P-1", "property": "relaxed structure and formation energy", "method": {"name": "r²SCAN+rVV10", "program": "dft", "known_error": "On compounds with a large volume per atom in our tests, it missed measured formation enthalpies by 0.06 eV per atom and volumes by 1.7% on average. Its competing phases and elements may have used any of our builds. Put on one zero, their energies agreed within 0.13 meV per atom in nine of ten, but about one magnetic run in fifty ended in another state."}, "notes": ["The values with spin–orbit coupling rest on a further run, with no atom moved. All the others leave it out. In our tests on four compounds of Pb, formation energies lay 0.12 eV per atom below measured enthalpies on average without the coupling, and 0.03 below with it.", "The hull is built from a list of measured and predicted phases of these elements, in the same method. Most of those were relaxed by a learned potential and then loosely by DFT, which in a few left the potential's cell as it was.", "In our tests the cohesive energies of 22 transition metals missed by 0.4 eV per atom on average, and a compound carries its elements' errors in proportion.", "Without spin–orbit coupling, which lowers free atoms of Tl, Pb, Bi and Po, the cohesive energy is too high.", "A label such as Bi1 counts that element's sites, in the structure's order.", "Our list of phases has no other structure of this formula, so none was compared.", "Without spin–orbit coupling, the gap in r²SCAN+rVV10 of a compound of Pb, Bi or Po can be far wider than the real one, as it is in PbTe and Bi₂Te₃.", "With spin–orbit coupling a gap in r²SCAN+rVV10 is usually too narrow, so it needn't be nearer the real one than the gap without."], "caution": "Some of these results are doubtful; see the notes after them.", "values": {"formation_energy_eV_per_atom": -0.564, "energy_above_hull_meV_per_atom": 17, "cohesive_energy_eV_per_atom": 2.62, "band_gap_eV": 1.26, "gap_is_direct": true, "least_direct_gap_eV": 1.26, "density_g_per_cm3": 6.7, "volume_Å3_per_atom": 34.45, "magnetic_order": "none", "formation_energy_with_spin_orbit_eV_per_atom": -0.52, "band_gap_with_spin_orbit_eV": 0.9, "least_direct_gap_with_spin_orbit_eV": 0.91, "dimensions_of_bonding": 3, "is_polar": false, "nearest_neighbours_Å": {"Bi–Br": 2.74, "Bi–Pd": 2.96}, "neighbours": {"Bi1, Bi2 and Bi4": "1 Pd at 2.96 to 3.00 Å, 4 Bi at 3.09 to 3.17 Å and 2 Br at 3.39 to 3.56 Å [more Br from 3.69 Å]", "Bi3": "1 Pd at 3.00 Å, 4 Bi at 3.09 to 3.16 Å and 1 Br at 3.52 Å [1 more Br at 3.84 Å]", "Bi5": "1 Pd at 2.99 Å, 4 Bi at 3.10 to 3.16 Å and 3 Br (1 at 3.43, 1 at 3.51 and 1 at 3.60 Å) [1 more Br at 4.14 Å]", "Bi6 and Bi7": "6 Br at 2.74 to 3.12 Å [BiBr₆ octahedron, uneven bonds, angles 78 to 114°]", "Pd": "10 Bi at 2.96 to 3.00 Å", "Br1": "2 Bi at 2.74 and 3.56 Å (99° apart)", "Br2": "4 Bi (1 at 2.75 and 3 at 3.39 to 3.55 Å)", "Br3": "3 Bi (1 at 2.89, 1 at 3.07 and 1 at 3.55 Å, the nearest two 115° apart)", "Br4 and Br6": "3 Bi (1 at 2.74 to 2.78 and 2 at 3.43 to 3.52 Å)", "Br5 and Br7": "2 Bi at 2.78 to 3.12 Å (96 to 119° apart)", "Br8": "2 Bi at 2.87 and 3.04 Å (90° apart)"}, "lowest_mixture_of_other_formulas": [{"formula": "BiBr3", "space_group": "C2/m", "share_of_atoms": 0.688, "formation_energy_eV_per_atom": -0.814, "structure_is_from": "the Materials Project"}, {"formula": "Bi", "share_of_atoms": 0.215}, {"formula": "PdBi2", "space_group": "Fm-3m", "share_of_atoms": 0.097, "formation_energy_eV_per_atom": -0.222, "structure_is_from": "Alexandria"}], "energy_above_that_mixture_meV_per_atom": 17}, "measured": ["Measured at an unlisted temperature: a = 10.848 Å, b = 11.030 Å, c = 11.157 Å, α = 118.15°, β = 108.82° and γ = 91.94° (Angew. Chem. Int. ed. 42, 2978, 2003; COD 1537227). The relaxed volume is 1.7% smaller. In the measured cell, the relaxed fractional coordinates put every atom within 0.24 Å of its measured place.", "Measured: volume 35.04 Å³/atom (diffraction)."], "structure": {"cell": {"a": 10.794, "b": 10.954, "c": 11.129, "alpha": 118.42, "beta": 108.94, "gamma": 91.59}, "sites": [["Bi", "2i", 0.0001, 0.8112, 0.699], ["Bi", "2i", 0, 0.3056, 0.0927], ["Bi", "2i", 0.1546, 0.9389, 0.236], ["Bi", "2i", 0.1556, 0.1248, 0.8945], ["Bi", "2i", 0.2538, 0.9022, 0.9875], ["Bi", "2i", 0.351, 0.3937, 0.7857], ["Bi", "2i", 0.3751, 0.6596, 0.5256], ["Pd", "1a", 0, 0, 0], ["Br", "2i", 0.1288, 0.6733, 0.3637], ["Br", "2i", 0.1688, 0.1374, 0.6001], ["Br", "2i", 0.2056, 0.515, 0.6165], ["Br", "2i", 0.205, 0.4743, 0.9618], ["Br", "2i", 0.3684, 0.3752, 0.2928], ["Br", "2i", 0.4213, 0.9249, 0.7734], ["Br", "2i", 0.4943, 0.2141, 0.5792], ["Br", "2i", 0.4948, 0.3026, 0.9839]], "relaxed_in": "r²SCAN+rVV10", "before_relaxation": {"source": "a measured one from the Crystallography Open Database", "space_group": "P-1", "cell": {"a": 10.848, "b": 11.03, "c": 11.157, "alpha": 118.15, "beta": 108.82, "gamma": 91.94}, "sites": [["Bi", "2i", 0.0065, 0.8081, 0.7016], ["Bi", "2i", 0.0174, 0.3046, 0.0944], ["Bi", "2i", 0.1402, 0.9358, 0.2371], ["Bi", "2i", 0.1738, 0.1173, 0.9042], ["Bi", "2i", 0.2522, 0.8928, 0.9975], ["Bi", "2i", 0.3436, 0.3968, 0.7853], ["Bi", "2i", 0.3797, 0.6655, 0.5293], ["Pd", "1a", 0, 0, 0], ["Br", "2i", 0.1397, 0.6821, 0.3676], ["Br", "2i", 0.166, 0.1423, 0.6037], ["Br", "2i", 0.199, 0.5145, 0.6154], ["Br", "2i", 0.2002, 0.4757, 0.9557], ["Br", "2i", 0.3715, 0.3844, 0.2902], ["Br", "2i", 0.422, 0.9204, 0.7794], ["Br", "2i", 0.4829, 0.2057, 0.5636], ["Br", "2i", 0.4927, 0.3023, 0.9775]]}}, "notes_on_the_results": {"notes": ["DFT reaches this structure both by itself and after a learned potential has taken the relaxation's first steps. No distortion of lower symmetry was looked for, except any that an order of spins or orbitals brings, so the crystal may be unstable against one.", "Through its 1 to 6 Br, each Bi shares edges with 0 to 3 Bi, and corners with 3 to 6 Bi (Bi–Br–Bi 53 to 146°). That count leaves out Pd.", "The formation energy is relative to rhombohedral Bi, fcc Pd (ferromagnetic in r²SCAN+rVV10, unlike the real metal; the moments lower that metal by about 10 meV per Pd atom) and solid Br₂.", "The PdBi₂ in the mixture lies 8 meV per atom below a measured form, which is in space group C2/m (COD 9012855).", "The relaxed crystal is itself among the listed phases, one from the Materials Project, and the Materials Project or the COD lists a sample in its space group.", "No moments survive from a start with parallel spins.", "The band gap is direct, at the zone-boundary point k = (0.5, 0, −0.5). The valence bands are as high at the zone-boundary point k = (0, 0, 0.5), to within 0.01 eV. Here k is in the reciprocal axes of the conventional cell.", "Its band edges weren't searched for again with spin–orbit coupling, so its gap with that may be too wide."]}, "run_times": {"relaxation_and_ground_state": ["The learned potential PET-MAD, first guess at the structure, which DFT may not use (31 atoms): 15 s on 4 vCPUs (Intel Xeon).", "r²SCAN+rVV10 single point, 3 runs (31 atoms, 8 k-points): from 37 s to 59 s (both of those: spin-polarised) on 4 vCPUs, summing to 2.5 min.", "r²SCAN+rVV10 single point (31 atoms, 48 k-points, spin-polarised): 98 s on 16 vCPUs (AMD EPYC).", "r²SCAN+rVV10 relaxation (31 atoms, 8 k-points, 10 steps): 6 s on one H100 GPU.", "r²SCAN+rVV10 relaxation, 2 runs (31 atoms): 31 s (8 k-points, 7 steps) and 34 s (48 k-points, 2 steps) on 16 vCPUs (AMD EPYC).", "r²SCAN+rVV10 relaxation (31 atoms, 8 k-points, 4 steps): 82 s on 4 vCPUs (Intel Xeon Platinum 8259CL).", "r²SCAN+rVV10 single point with band energies, 2 runs (31 atoms, 12 k-points): 40 s (bands at 52 k-points) and 48 s (bands at 79 k-points) on 16 vCPUs (AMD EPYC).", "r²SCAN+rVV10 single point with band energies (31 atoms, 12 k-points, bands at 15 k-points): 61 s on 4 vCPUs (Intel Xeon 6975P-C).", "r²SCAN+rVV10+SOC single point with band energies (31 atoms, 8 k-points, bands at 14 k-points): 5 s on one H100 GPU.", "Together these used 87 vCPU-minutes and 10 s of an H100."]}}